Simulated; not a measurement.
{"formula": "CuInSnSe4", "space_group": "I-4", "property": "quasiparticle band gap", "method": {"name": "G₀W₀ from r²SCAN with the DFT code's correction for the incomplete basis, without phonons or spin–orbit coupling, but for the values that name the coupling", "program": "The DFT code, with the basis correction from", "known_error": "In our tests on 40 compounds of Cu, G₀W₀ from r²SCAN with the basis correction and the self-energy's diagonal alone missed 26 measured band gaps by 0.3 eV on average (by 14% in the median) and by 0.8 at worst, and was too wide in 6 and too narrow in 20. It lay from 0.19 eV below to 0.78 eV above the 14 measured optical gaps, which excitons can lower, and differed from them by 7% in the median. Spin–orbit coupling was included in those tests."}, "notes": ["For the gap with spin–orbit coupling, each band edge is moved as the coupling moves it in r²SCAN."], "structure": {"cell": {"a": 5.715, "c": 11.284}, "sites": [["Cu", "2a", 0, 0, 0], ["In", "2b", 0, 0, 0.5], ["Sn", "2c", 0, 0.5, 0.25], ["Se", "8g", 0.2154, 0.2548, 0.8693]], "relaxed_in": "r²SCAN+rVV10", "starting_structure": "a calculated one from the Materials Project"}, "values": {"band_gap_eV": 1.28, "gap_type": "direct", "valence_top_at": "Γ", "conduction_bottom_at": "Γ", "least_direct_gap_eV": 1.28, "numerical_error_eV": 0.26, "quasiparticle_weight_at_valence_top": 0.69, "quasiparticle_weight_at_conduction_bottom": 0.76, "gap_between_the_same_states_in_r²SCAN_eV": 0.63, "gap_between_the_same_states_with_bare_exchange_eV": 8.0, "band_gap_with_spin_orbit_eV": 1.21, "least_direct_gap_with_spin_orbit_eV": 1.21}, "measured": ["Measured on CuInSnSe4 (tetragonal): band gap 0.71 eV."], "ground_state": {"method": "r²SCAN+rVV10", "program": "dft", "energy_above_hull_meV_per_atom": 14, "band_gap_eV": 0.61, "band_gap_with_spin_orbit_eV": 0.54, "magnetic_order": "none"}, "notes_on_the_results": {"notes": ["G₀W₀ starts from r²SCAN without rVV10, whose gap on this structure is 0.63 eV.", "On 75 k-points, with the screening and the empty bands cut off at 100 eV, G₀W₀'s gap is an unconverged 0.94 eV between the final edge states. Extrapolating the mesh, from 32 and 75 points, changes that by +0.06 eV. The DFT code's own correction for the incomplete basis, taken from two further runs on that finer mesh, one without it and one with it and with the program's own choice of bands and screening cutoff, changes it by +0.27 eV. The numerical error is about ±0.26 eV, mostly from the basis. The basis's share of that error isn't measured for this crystal, but is taken as 40% of the correction, and at least 0.25 eV.", "The compact d levels of Cu converge very slowly with the basis in GW, so where they form a band edge, the gap rests on the DFT code's correction for that basis, and may be off by a few tenths of an eV.", "As is usual, this G₀W₀ takes only the self-energy's diagonal, and linearises the quasiparticle equation. The weights Z are from the runs without the basis correction.", "The DFT code gives the quasiparticle levels and their correction for the basis, and our own scripts extrapolate them in k-points and interpolate them onto a denser mesh of k-points."]}, "run_times": {"this_property": ["G₀W₀@r²SCAN quasiparticle energies with their ground state (7 atoms, 32 k-points, 474 bands, 100 eV screening cutoff): 59 s on 4 vCPUs (Intel Xeon).", "G₀W₀@r²SCAN quasiparticle energies with their ground state (7 atoms, 75 k-points, 474 bands, 100 eV screening cutoff): 27 s on 16 vCPUs (Intel Xeon).", "r²SCAN+rVV10 single point with band energies (7 atoms, 128 k-points, bands at 12 k-points): 19 s on 4 vCPUs (Intel Xeon).", "G₀W₀@r²SCAN quasiparticle energies without the basis correction, with their ground state (7 atoms, 75 k-points, 474 bands, 100 eV screening cutoff): 97 s on 4 vCPUs (Intel Xeon).", "G₀W₀@r²SCAN quasiparticle energies with the basis correction, with their ground state (7 atoms, 75 k-points, 303 bands, 100 eV screening cutoff): 80 s on 4 vCPUs (Intel Xeon).", "r²SCAN single point, 2 runs (7 atoms): 9 s (4×4×4 k-mesh) and 17 s (200 k-points) on 4 vCPUs (AMD EPYC).", "r²SCAN single point with band energies, 2 runs (7 atoms, 128 k-points): 14 s (bands at 3 k-points) and 29 s (bands at 97 k-points) on 4 vCPUs (AMD EPYC).", "r²SCAN+SOC single point with band energies (7 atoms, 75 k-points, with a search for the band edges over many further k-points): 27 s on 16 vCPUs (Intel Xeon).", "Together these used 36 vCPU-minutes."]}}